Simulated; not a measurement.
{"formula": "SrHf(AsO4)2", "space_group": "C2/m", "property": "Seebeck coefficient against doping and temperature", "of": {"carriers": "electrons"}, "method": {"name": "Boltzmann equation at a constant relaxation time, on r²SCAN's bands with spin–orbit coupling", "program": "The DFT code and BoltzTraP2 26.3.1", "known_error": "In our only tests with gaps over 1 eV in r²SCAN, on three oxides and TiCoSb, whose gaps reach 2.2 eV, it fell short of all 14 measured coefficients, typically by a third."}, "notes": ["BoltzTraP2 interpolated the bands from 388 k-points that symmetry leaves distinct, and misses further points near the edges by about 1 meV.", "Each mass is that of one parabolic band with as many electrons and the same conductivity or Seebeck coefficient.", "The values without an axis are for grains of all orientations side by side. In so low a symmetry the axes are the conductivity's principal ones, which are found anew at each doping and temperature.", "While one sign of carrier conducts, the coefficient depends on how the relaxation time changes with energy, and not on its length. The second set of values has scattering in proportion to the density of states, which in doped crystals missed measurements by more, nearly always falling short, and sometimes had the wrong sign.", "The highest power factor is sought among the dopings of 10¹⁷ to 10²¹ per cm³ that give the coefficient the carriers' own sign, and leave the Fermi level within 0.5 eV of the gap.", "Doping only moves the Fermi level in the static crystal's bands, which is crude at 10²¹ per cm³. Phonon drag and polarons are left out, and whether the crystal can be so doped or so heated isn't calculated.", "The remaining notes are on the crystal's structure and ground state.", "The gap in r²SCAN is typically 20 to 30% too narrow, by our tests."], "structure": {"cell": {"a": 8.433, "b": 5.583, "c": 7.578, "beta": 92.24}, "sites": [["Sr", "2a", 0, 0, 0], ["Hf", "2c", 0, 0, 0.5], ["As", "4i", 0.3667, 0, 0.7268], ["O", "4i", 0.2374, 0, 0.5525], ["O", "4i", 0.2939, 0, 0.9258], ["O", "8j", 0.0193, 0.2503, 0.296]], "relaxed_in": "r²SCAN", "starting_structure": "a calculated one, made by putting other elements into a structure from the Materials Project or the Crystallography Open Database and relaxing it with the learned potential PET-OMat"}, "values": {"net_doping_per_cm3": [1e+18, 1e+19, 1e+20, 1e+21], "seebeck_coefficient_microvolt_per_K": {"300 K": [-562, -365, -179, -39], "600 K": [-642, -444, -249, -75], "900 K": [-684, -486, -288, -103]}, "seebeck_coefficient_with_scattering_by_density_of_states_microvolt_per_K": {"300 K": [-501, -307, -142, -27], "600 K": [-605, -408, -218, -53], "900 K": [-652, -454, -258, -76]}, "seebeck_coefficient_by_axis_microvolt_per_K": {"best conducting": {"300 K": [-562, -365, -179, -40], "600 K": [-643, -444, -249, -78], "900 K": [-686, -488, -291, -110]}, "second": {"300 K": [-561, -364, -178, -37], "600 K": [-640, -442, -246, -67], "900 K": [-677, -479, -281, -88]}, "third": {"300 K": [-566, -368, -181, -46], "600 K": [-651, -453, -258, -82], "900 K": [-692, -494, -296, -105]}}, "conductivity_over_relaxation_time_1e18_per_ohm_m_s": {"300 K": [0.031, 0.3, 3.0, 28], "600 K": [0.029, 0.29, 2.9, 27], "900 K": [0.028, 0.28, 2.8, 25]}, "conductivity_over_relaxation_time_by_axis_1e18_per_ohm_m_s": {"best conducting": {"300 K": [0.055, 0.55, 5.4, 50], "600 K": [0.053, 0.53, 5.3, 49], "900 K": [0.051, 0.51, 5.1, 47]}, "second": {"300 K": [0.031, 0.31, 3.0, 27], "600 K": [0.029, 0.29, 2.9, 25], "900 K": [0.027, 0.27, 2.7, 23]}, "third": {"300 K": [0.006, 0.06, 0.6, 6.4], "600 K": [0.0061, 0.061, 0.61, 6.3], "900 K": [0.0061, 0.061, 0.61, 5.9]}}, "fermi_level_above_the_conduction_band_bottom_eV": {"300 K": [-0.1, -0.04, 0.03, 0.22], "600 K": [-0.26, -0.14, -0.01, 0.22], "900 K": [-0.44, -0.25, -0.07, 0.2]}, "conductivity_mass_in_electron_masses": {"300 K": [0.92, 0.92, 0.93, 1.0], "600 K": [0.96, 0.96, 0.97, 1.1], "900 K": [1.0, 1.0, 1.0, 1.1]}, "seebeck_mass_in_electron_masses": {"300 K": [1.7, 1.7, 1.7, 1.3], "600 K": [1.6, 1.6, 1.6, 1.3], "900 K": [1.5, 1.5, 1.4, 1.2]}, "highest_power_factor_over_relaxation_time_1e10_W_per_m_K2_s": {"300 K": 10, "600 K": 22, "900 K": 33}, "doping_at_that_power_factor_per_cm3": {"300 K": 2e+20, "600 K": 3e+20, "900 K": 4e+20}, "seebeck_coefficient_at_that_power_factor_microvolt_per_K": {"300 K": -148, "600 K": -161, "900 K": -167}, "gap_of_these_bands_eV": 4.63}, "ground_state": {"method": "r²SCAN", "program": "dft", "energy_above_hull_meV_per_atom": 7, "magnetic_order": "none"}, "notes_on_the_results": {"notes": ["The bands have a gap of 4.63 eV, against a gap of 4.63 eV without spin–orbit coupling.", "Within 0.3 eV of their bottom, the conduction bands have minima at the zone-boundary point k = (1, 0, 0) (one valley) and at Γ (one valley, 0.02 eV higher). Here k is in the reciprocal axes of the conventional cell. Valleys with a barrier of under 15 meV between them count as one."]}, "run_times": {"this_property": ["r²SCAN+SOC single point with band energies, 3 runs (12 atoms, 48 k-points): from 23 s (bands at 72 k-points) to 46 s (bands at 189 k-points) on 16 vCPUs (AMD EPYC), summing to 1.7 min.", "BoltzTraP2, band interpolation and Boltzmann transport (12 atoms, 9 bands, 388 irreducible k-points): 9 s on 4 vCPUs (AMD EPYC).", "BoltzTraP2, band interpolation and search for valleys (12 atoms, 9 bands, 388 irreducible k-points): 4 s on 4 vCPUs (AMD EPYC).", "Together these used 28 vCPU-minutes."]}}